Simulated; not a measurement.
{"formula": "CaNpTiO6", "space_group": "P-31c", "property": "Bader charges", "method": {"name": "r²SCAN+U (U = 1 eV on Np and 1.4 eV on Ti), with Bader's analysis of the density", "program": "our DFT code", "known_error": "In our tests on over 100 crystals, our DFT code's and VASP's mean charges of an element differed by 0.01 e in the median, and by about 0.3 e at most, in perchlorates, where our DFT code's match a calculation with all the electrons."}, "notes": ["A Bader charge is not an oxidation state: in a salt it's usually smaller, and in an alloy it also counts how the atoms share the space.", "Our own script averages the atoms' charges, and gives any maximum of the density on a bond between two like atoms of a non-metal or metalloid to those atoms.", "The values leave out spin–orbit coupling.", "The remaining notes are on the crystal's structure and ground state.", "The ground state's moments on neptunium are the spins alone, without the orbital moments that spin–orbit coupling brings. The real moments on neptunium, and their order, may be quite different, or they may vanish.", "With spin–orbit coupling a gap in r²SCAN+U is usually too narrow, so it needn't be nearer the real one than the gap without.", "r²SCAN+U can choose the wrong magnetic order, or give one to a crystal that really has none."], "caution": "The crystal's structure or ground state is in some doubt; see the notes after the results.", "structure": {"cell": {"a": 5.382, "c": 9.768}, "sites": [["Ca", "2b", 0, 0, 0], ["Np", "2c", "1/3", "2/3", 0.25], ["Ti", "2d", "2/3", "1/3", 0.25], ["O", "12i", 0.0123, 0.3709, 0.6418]], "relaxed_in": "r²SCAN+U (U = 1 eV on Np and 1.4 eV on Ti)", "starting_structure": "a calculated one from the Alexandria database"}, "values": {"mean_charges_e": {"Ca": 1.67, "Np": 2.82, "Ti": 2.36, "O": -1.14}, "mean_basin_volumes_Å3": {"Ca": 12.5, "Np": 14.2, "Ti": 6.9, "O": 14.8}}, "ground_state": {"method": "r²SCAN+U", "program": "our DFT code", "energy_above_hull_meV_per_atom": 38, "magnetic_order": "ferromagnetic", "kind_of_order_is_decided_in_this_method": false}, "notes_on_the_results": {"notes": ["The remaining notes are on the crystal's structure and ground state.", "The magnetic order is undecided, since the lowest states are too close to rank with confidence.", "The gap depends on the order: in r²SCAN+U and on the same k-points, another state, with opposed spins and no net moment, has a gap that is 0.10 eV wider."]}, "run_times": {"this_property": ["Our DFT code, r²SCAN+U single point with Bader charges (18 atoms, 196 k-points, spin-polarised): 24 s on 16 vCPUs (Intel Xeon)."]}}